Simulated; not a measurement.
{"formula": "Zr2Fe3Co", "space_group": "R-3m", "property": "orbital make-up of the electronic states", "method": {"name": "r²SCAN, with Löwdin's projections of the states", "program": "our DFT code", "known_error": "In our tests on 61 crystals, our DFT code and VASP agreed within 0.05 eV on a centre and 1 point on a share nine times in ten, but another choice of orbitals often changes a share by 10 to 60% of itself, and typically moves a centre by 0.1 eV, or by 0.3 for an early metal's d and 0.7 for a metal's p."}, "notes": ["Our DFT code projects the states on free atoms' orbitals, made orthogonal by Löwdin's method, and our own script averages over energy, so counts and shares are approximate.", "A shell's centre is the mean energy of the middle 80% of its filled states, over all its element's atoms, and its marks are the means around their 10% and 90% points. Its count includes its share of the bonds, so a formally empty shell has one too.", "Energies are from the Fermi level, and states are counted down to −12 eV, or −17 for Zr 4d. A shell may have gaps between its marks, so its centre is a mean and needn't be a level. Weight in a distant band can pull a mark far out, and the centre too.", "Densities of states are of both spins, and are converged to about 5%, except beside narrow peaks and in dips. Those at the Fermi level are averaged over about 0.1 eV, so beside a steep edge they take in its tail.", "The rest of the states lies in shells that aren't named, such as most elements' outer s, or in no orbital, as between the atoms. Most metals' empty p shells aren't projected on, so their neighbours' counts and shares take in part of that weight.", "The remaining notes are on the crystal's structure and ground state.", "r²SCAN puts the magnetic metals Cr, Fe and Co too low in energy beside many of their compounds, so one that has been made can seem unstable, most of all where that element is among its competing phases.", "r²SCAN can give a metal moments that are too large, or that the real one lacks, and can choose the wrong order."], "values": {"filled_shells": {"Zr 4d": {"electrons_per_atom": 3.2, "centre_eV": -2.44, "lower_mark_eV": -4.6, "upper_mark_eV": -0.7}, "Fe 3d": {"electrons_per_atom": 6.7, "centre_eV": -2.79, "lower_mark_eV": -4.4, "upper_mark_eV": -1.1}, "Co 3d": {"electrons_per_atom": 7.7, "centre_eV": -2.72, "lower_mark_eV": -4.3, "upper_mark_eV": -1.4}}, "states_at_the_fermi_level_per_eV_per_atom": 0.7, "mean_states_per_eV_per_atom_in_ranges_from_the_fermi_level": {"−1.5 to 0 eV": 0.84, "−0.3 to 0 eV": 0.65, "0 to 0.3 eV": 0.91, "0 to 1.5 eV": 1.26}, "shares_at_the_fermi_level_percent": {"Fe 3d": 38, "Zr 4d": 34, "Co 3d": 13, "the rest": 15}, "states_at_the_fermi_level_per_eV_per_atom_of_its_element": {"Zr 4d": 0.71, "Fe 3d": 0.52, "Co 3d": 0.54}}, "structure": {"cell": {"a": 5.02, "c": 12.193}, "sites": [["Zr", "6c", 0, 0, 0.3747], ["Fe", "9d", 0.5, 0, 0.5], ["Co", "3a", 0, 0, 0]], "relaxed_in": "r²SCAN", "starting_structure": "a calculated one from the Alexandria database"}, "ground_state": {"method": "r²SCAN", "program": "our DFT code", "energy_above_hull_meV_per_atom": 24, "magnetic_order": "ferrimagnetic"}, "notes_on_the_results": {"notes": ["Within 1.5 eV of the Fermi level the density of states, per eV and atom and averaged over about 0.1 eV, is highest (1.66) at the lower end of that range. Within 1.5 eV of the Fermi level it is lowest (0.30) at −0.65 eV."]}, "run_times": {"this_property": ["Our DFT code, r²SCAN single point with density of states (6 atoms, 9×9×9 k-mesh, 16×16×16 k-mesh for the density of states, spin-polarised): 31 s on 16 vCPUs (AMD EPYC)."]}}